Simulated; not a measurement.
{"material": "Hf0.5Zr0.5O2 with Y on 12.5% of the cation sites and Nb on 12.5% of the cation sites, stress-free", "series": ["Hf0.5Zr0.5O2 with 4 X on cation sites and 4 Nb on cation sites, in a cell of 32 formula units, stress-free: the element X changes", "Hf0.5Zr0.5O2 with n Y on cation sites and n Nb on cation sites, in a cell of 32 formula units, stress-free: the number n changes", "Fluorite oxides with 4 Y on cation sites and 4 Nb on cation sites, in a cell of 32 formula units, stress-free: the host changes"], "method": "Plane-wave PAW DFT in our DFT code, with static nuclei, in a neutral periodic cell of 32 formula units, Hf12Zr12Y4Nb4O64. Structures were searched with the learned potential PET-MAD, which also proposed the steps, and relaxed on r²SCAN+rVV10's forces at the k-point (¼, ¼, ¼). Values in r²SCAN, PBEsol and LDA are each relaxed again in that functional, on its own lattice, and HSE06's are single points on the r²SCAN+rVV10 structures. Energies, gaps and charges are taken on four k-points that include Γ, after a search for lower electronic states, which also tries spin in the main method, and in the others if the gap is narrow. A gap is between the last filled and the first empty level there, a defect's included. The smooth cutoff is centred at 570 eV, or 510 eV in HSE06. The cell's edges are free and its angles held. The polar phase's long axis is a, its polar and spacer layers alternate along b, and its polar axis is c. Space groups are those of the pure oxides. The starting state was tested for a plateau by relaxing its atoms further, towards 0.001 eV/Å, and then its cell if they moved, and any fall of over 0.5 meV per formula unit was kept. The reversed states and any minimum on a route weren't tested so. The cations are in one fixed quasi-random arrangement. Coordinations are Hoppe's effective ones, with their weighted bond lengths. The dopants' and vacancies' sites aren't searched again in the reversed state, so it can differ in energy. Uniform reversal is a climbing elastic band on which the rows of anions along c are held in step, as is the ions' net shift along a and b. The atoms are otherwise free. A barrier is its top over the starting state. That top wasn't tested for a second unstable direction, so a lower way may lie beside it. The polarisation is half the charge that a reversal moves along c, by Berry phases. Those phases, and the images' and the reversed state's energies, are at (¼, ¼, ¼). The steepest slope is the field along c at which the band's own path would run downhill throughout. Nothing is relaxed in a field, so it only estimates the intrinsic coercive field. Real films switch by nuclei and moving walls, at lower fields. The free path holds no atoms, and its barrier depends on the cell's size. It was searched with PET-MAD, on which its way between the saddles rests. The other methods have only the saddle that is highest in the main one.", "known_errors": ["The checks against measurements give mean differences, for r²SCAN+rVV10 unless another method is named. Our marks were set beforehand. A value's is in brackets, and changes between compositions or stresses have to be within 50% of their size, with 80% going the right way.", "The polarisation by the tetragonal route, against spontaneous ones inferred from Y-doped HfO2 films: 12% off on 3 values (mark 20%). This met our marks.", "That polarisation, against √3 times the remanent one of (111) HfO2 films with Ce, Y or Zr: 2.1 times as large on 5 values (mark 20%); the changes are 46% off; 2 of 2 go the right way. This missed our marks. A remanent value counts only the part of a film that is polar and switches.", "The steepest slope of a uniform reversal's energy against its polarisation, on the route where it's least, against the coercive fields along c of (111) HfO2 films with Ce, Y or Zr: 7.7 times as large on 5 values (mark 50%). This missed our marks. Films switch by nuclei and moving walls.", "Barriers have no measured values. Other dopants weren't checked, nor the effects of vacancies or strain.", "VASP's r²SCAN+rVV10 differs by 4% on 22 barriers (of 74 meV per formula unit on average).", "In undoped crystals, on 24 barriers (of 106 meV per formula unit on average), the differences from the RPA are 5% for r²SCAN+rVV10, 7% for r²SCAN, 5% for PBEsol, 9% for LDA and 12% for HSE06.", "The free path is searched twice, the second time harder, and the lower sound one is kept. ", "Our DFT code warns that the Berry phases' mesh is coarse, but 2×2×4 k-points changed 15 polarisations by 0.3% at most.", "Another quasi-random arrangement of the dopants changed 48 uniform barriers by 11% on average, and 37 meV per formula unit at most."], "doubts": ["Some of these results are doubtful; see the notes after them."], "starting_state": {"r²SCAN+rVV10": {"a_b_c_A": [5.266, 5.058, 5.086], "volume_per_cation_site_A3": 33.87, "by_element": {"Y": {"coordination": 6.7, "bond_A": 2.257, "bader_charge_e": 2.25}, "Hf": {"coordination": 6.7, "bond_A": 2.133, "bader_charge_e": 2.73}, "Zr": {"coordination": 6.7, "bond_A": 2.145, "bader_charge_e": 2.69}, "Nb": {"coordination": 6.3, "bond_A": 2.036, "bader_charge_e": 2.87}, "O": {"coordination": 3.3, "bond_A": 2.13, "bader_charge_e": -1.34}}, "mean_anion_shifts_from_fluorite_A": {"tetragonal_along_a": 0.357, "polar_along_c": 0.284, "antipolar_along_c": 0.277}}, "gap_eV": {"r²SCAN+rVV10": 3.46, "HSE06": 4.55}}, "uniform_reversal": {"by the tetragonal structure": {"motion": "The threefold oxygens go back through their fluorite sites, and the same layers end polar.", "barrier_meV_per_formula_unit": {"r²SCAN+rVV10": 33.9, "r²SCAN": 31.1, "PBEsol": 34.4, "LDA": 34.8, "HSE06": 30.4}, "polarisation_uC_per_cm2": {"r²SCAN+rVV10": 53.0, "r²SCAN": 50.2, "PBEsol": 53.5, "LDA": 56.1}, "steepest_slope_as_a_field_there_and_back_MV_per_cm": {"r²SCAN+rVV10": [8.4, 10.0], "r²SCAN": [7.3, 9.4], "PBEsol": [9.1, 10.2], "LDA": [9.3, 10.6]}, "reversed_state's_energy_meV_per_formula_unit": {"r²SCAN+rVV10": -4.0, "r²SCAN": -4.1, "PBEsol": -3.5, "LDA": -3.5}, "r²SCAN+rVV10": {"band": "It began as a straight one by the undistorted tetragonal structure, since a band by way of the relaxed tetragonal minimum was higher.", "anions'_mean_travel_against_the_cations_A": 0.566, "effective_charge_of_an_anion_over_that_travel_e": -1.98, "images": {"charge_switched_uC_per_cm2": [0.0, 7.3, 14.3, 21.7, 29.6, 40.8, 53.9, 66.2, 77.0, 84.6, 91.7, 98.7, 106.0], "energy_meV_per_formula_unit": [0.0, 5.4, 17.3, 28.6, 33.1, 26.5, 17.5, 27.3, 33.9, 29.0, 15.9, 2.1, -4.0], "largest_force_left_eV_per_A": 0.04}}, "top": {"r²SCAN+rVV10": {"a_b_c_A": [5.249, 5.094, 5.089], "volume_per_cation_site_A3": 34.02, "by_element": {"Y": {"coordination": 7.0, "bond_A": 2.278, "bader_charge_e": 2.26}, "Hf": {"coordination": 6.3, "bond_A": 2.121, "bader_charge_e": 2.73}, "Zr": {"coordination": 6.4, "bond_A": 2.142, "bader_charge_e": 2.69}, "Nb": {"coordination": 5.1, "bond_A": 1.975, "bader_charge_e": 2.86}, "O": {"coordination": 3.0, "bond_A": 2.119, "bader_charge_e": -1.34}}, "mean_anion_shifts_from_fluorite_A": {"tetragonal_along_a": 0.305, "polar_along_c": -0.117, "antipolar_along_c": -0.092}}, "gap_eV": {"r²SCAN+rVV10": 3.6, "HSE06": 4.71}}}, "with the layers changing roles": {"motion": "The spacer layers turn polar as the polar ones turn into spacers. Halfway is the Pbcn structure, or the tetragonal one where the antipolar shift vanishes.", "barrier_meV_per_formula_unit": {"r²SCAN+rVV10": 73.2, "r²SCAN": 45.1, "PBEsol": 73.8, "HSE06": 29.8}, "HSE06_along_the_band": {"about": "The r²SCAN+rVV10 top is image 4, where the start is 0. HSE06 was run on each inner image whose r²SCAN+rVV10 energy over the start is positive and exceeds 80% of HSE06's at that top, and its highest counts as its top. Its own path wasn't relaxed.", "energy_by_image_meV_per_formula_unit": {"2": 17.7, "3": 29.8, "4": 23.5, "5": 8.4, "6": 5.4, "7": 16.5, "8": 22.5, "9": 24.2, "10": 14.4}}, "another_way": "In r²SCAN+rVV10 this band keeps an antipolar shift halfway, as the Pbcn structure does. A second band to the same state, begun by the tetragonal structure, has a barrier of 34.0 meV per formula unit. So this route's other values aren't for the lowest way to that state.", "polarisation_uC_per_cm2": {"r²SCAN+rVV10": 52.5, "r²SCAN": 49.7, "PBEsol": 53.1, "LDA": 55.9}, "steepest_slope_as_a_field_there_and_back_MV_per_cm": {"r²SCAN+rVV10": [11.8, 12.8], "r²SCAN": [8.4, 9.7], "PBEsol": [11.6, 12.8]}, "reversed_state's_energy_meV_per_formula_unit": {"r²SCAN+rVV10": -7.1, "r²SCAN": -7.4, "PBEsol": -6.5, "LDA": -6.2}, "no_field": "In LDA the band takes another way, or is too irregular for one.", "antipolar_shift_near_halfway_A": {"r²SCAN+rVV10": 0.35, "r²SCAN": 0.38, "PBEsol": 0.34, "LDA": 0.01}, "r²SCAN+rVV10": {"anions'_mean_travel_against_the_cations_A": 0.565, "effective_charge_of_an_anion_over_that_travel_e": -1.97, "images": {"charge_switched_uC_per_cm2": [0.0, 10.5, 22.5, 34.6, 45.6, 50.8, 57.3, 59.5, 65.0, 73.0, 83.3, 94.6, 105.1], "energy_meV_per_formula_unit": [0.0, 10.4, 36.9, 63.6, 73.3, 70.2, 70.3, 69.9, 67.4, 57.5, 34.6, 5.2, -7.1], "largest_force_left_eV_per_A": 0.05}}, "top": {"r²SCAN+rVV10": {"a_b_c_A": [5.57, 5.034, 5.158], "volume_per_cation_site_A3": 36.16, "by_element": {"Y": {"coordination": 5.9, "bond_A": 2.233, "bader_charge_e": 2.26}, "Hf": {"coordination": 5.7, "bond_A": 2.081, "bader_charge_e": 2.73}, "Zr": {"coordination": 5.7, "bond_A": 2.097, "bader_charge_e": 2.7}, "Nb": {"coordination": 5.3, "bond_A": 1.972, "bader_charge_e": 2.89}, "O": {"coordination": 2.7, "bond_A": 2.08, "bader_charge_e": -1.34}}, "mean_anion_shifts_from_fluorite_A": {"tetragonal_along_a": 0.494, "polar_along_c": 0.042, "antipolar_along_c": 0.31}}, "gap_eV": {"r²SCAN+rVV10": 3.96, "HSE06": 5.06}}}, "across the cation planes": {"motion": "The threefold oxygens go on through a plane of cations, by the Pbcm structure. That moves charge the opposite way to the other two routes.", "barrier_meV_per_formula_unit": {"r²SCAN+rVV10": 127.5, "r²SCAN": 138.9, "PBEsol": 130.3, "LDA": 129.0, "HSE06": 156.3}, "polarisation_uC_per_cm2": {"r²SCAN+rVV10": 67.0, "r²SCAN": 69.1, "PBEsol": 66.9, "LDA": 66.3}, "steepest_slope_as_a_field_there_and_back_MV_per_cm": {"r²SCAN+rVV10": [14.6, 14.9], "r²SCAN": [15.4, 15.6], "PBEsol": [15.3, 15.9], "LDA": [15.9, 16.7]}, "reversed_state's_energy_meV_per_formula_unit": {"r²SCAN+rVV10": 0.6, "r²SCAN": 0.8, "PBEsol": 0.6, "LDA": 0.4}, "r²SCAN+rVV10": {"anions'_mean_travel_against_the_cations_A": 0.702, "effective_charge_of_an_anion_over_that_travel_e": -2.02, "images": {"charge_switched_uC_per_cm2": [0.0, 8.4, 18.3, 31.4, 47.5, 65.9, 84.7, 101.0, 114.6, 125.5, 134.0], "energy_meV_per_formula_unit": [0.0, 7.8, 32.2, 72.1, 112.2, 127.3, 114.1, 78.1, 36.1, 8.7, 0.6], "largest_force_left_eV_per_A": 0.07}}, "top": {"r²SCAN+rVV10": {"a_b_c_A": [5.281, 4.995, 5.028], "volume_per_cation_site_A3": 33.16, "by_element": {"Y": {"coordination": 6.8, "bond_A": 2.277, "bader_charge_e": 2.24}, "Hf": {"coordination": 6.3, "bond_A": 2.122, "bader_charge_e": 2.72}, "Zr": {"coordination": 6.1, "bond_A": 2.127, "bader_charge_e": 2.67}, "Nb": {"coordination": 5.8, "bond_A": 2.008, "bader_charge_e": 2.85}, "O": {"coordination": 3.0, "bond_A": 2.105, "bader_charge_e": -1.33}}, "mean_anion_shifts_from_fluorite_A": {"tetragonal_along_a": 0.367, "polar_along_c": 0.621, "antipolar_along_c": 0.621}}, "gap_eV": {"r²SCAN+rVV10": 3.48, "HSE06": 4.56}}}}, "easiest_uniform_route": {"r²SCAN+rVV10": "by the tetragonal structure or with the layers changing roles (within 2 meV)", "note": "r²SCAN+rVV10 counts the second band with the layers changing roles. The other methods have only the first bands."}, "lowest_free_path_found": {"search": "PET-MAD relaxed 14 paths, towards 3 reversed states. The one that was kept, by its r²SCAN+rVV10 top, began as the route by the tetragonal structure, taken as a moving front. It has 2 high summits in PET-MAD, of which r²SCAN+rVV10 refined 2. No path began from the second, lower band with the layers changing roles, which might have led to a lower one.", "barrier_meV_per_formula_unit": {"r²SCAN+rVV10": 21.5, "r²SCAN": 16.9, "PBEsol": 22.3, "LDA": 25.3, "HSE06": 13.5}, "PET-MAD": {"deepest_well_on_the_way_under_both_polar_states_meV_per_formula_unit": 9}, "r²SCAN+rVV10": {"barrier_eV_per_cell": 0.69, "barrier_over_the_lowest_uniform_one": 0.63, "rows_of_oxygen_at_the_top": {"under a fifth of the way": 3, "on their way": 5, "over four fifths of the way": 0}}, "top": {"r²SCAN+rVV10": {"a_b_c_A": [5.271, 5.088, 5.097], "volume_per_cation_site_A3": 34.17, "by_element": {"Y": {"coordination": 7.2, "bond_A": 2.289, "bader_charge_e": 2.26}, "Hf": {"coordination": 6.5, "bond_A": 2.128, "bader_charge_e": 2.73}, "Zr": {"coordination": 6.4, "bond_A": 2.137, "bader_charge_e": 2.69}, "Nb": {"coordination": 4.9, "bond_A": 1.957, "bader_charge_e": 2.86}, "O": {"coordination": 3.1, "bond_A": 2.118, "bader_charge_e": -1.34}}, "mean_anion_shifts_from_fluorite_A": {"tetragonal_along_a": 0.32, "polar_along_c": 0.142, "antipolar_along_c": 0.128}}, "gap_eV": {"r²SCAN+rVV10": 3.66, "HSE06": 4.77}}}, "changes": {"from": "Hf0.5Zr0.5O2, stress-free", "the barrier to uniform reversal by the tetragonal structure, in meV per formula unit": {"r²SCAN+rVV10": -28.3, "r²SCAN": -30.0, "PBEsol": -24.8, "LDA": -22.1, "HSE06": -29.0, "methods_agree_on_the_sign": "yes"}, "the barrier to uniform reversal with the layers changing roles, in meV per formula unit": {"r²SCAN+rVV10": -25.1, "r²SCAN": -25.0, "PBEsol": -23.5, "HSE06": -24.5, "methods_agree_on_the_sign": "yes among these, but there is no value in LDA"}, "the barrier to uniform reversal across the cation planes, in meV per formula unit": {"r²SCAN+rVV10": -20.7, "r²SCAN": -22.9, "PBEsol": -22.1, "LDA": -19.3, "HSE06": -25.2, "methods_agree_on_the_sign": "yes"}, "the barrier on the lowest free path found, in meV per formula unit": {"r²SCAN+rVV10": -35.3, "r²SCAN": -44.5, "PBEsol": -34.0, "LDA": -30.6, "methods_agree_on_the_sign": "yes", "note": "The two paths lead to different reversed states, by different routes, which the methods can rank differently."}, "the polarisation that reverses by the tetragonal structure, in μC/cm²": {"r²SCAN+rVV10": -0.8, "r²SCAN": -1.8, "PBEsol": -1.0, "LDA": -0.6, "methods_agree_on_the_sign": "yes"}, "the polarisation that reverses across the cation planes, in μC/cm²": {"r²SCAN+rVV10": -0.3, "r²SCAN": 0.6, "PBEsol": -0.1, "LDA": -0.4, "methods_agree_on_the_sign": "no"}}, "r²SCAN+rVV10_structure_at_the_top_by_the_tetragonal_structure": {"cell_A": [[10.498, 0.0, 0.0], [0.0, 10.187, 0.0], [0.0, 0.0, 10.179]], "fractional_positions": {"Y": "0.9976 0.9986 0.0246; 0.5022 0.2490 0.2710; 0.5033 0.5049 0.5279; 0.7488 0.7505 0.0194", "Hf": "0.9897 0.0059 0.5258; 0.0108 0.2461 0.7782; 0.9987 0.5057 0.5248; 0.0054 0.7531 0.2754; 0.2418 0.2436 0.5292; 0.2383 0.7546 0.5272; 0.5027 0.2448 0.7730; 0.4938 0.5016 0.0270; 0.5077 0.7535 0.2752; 0.7592 0.0068 0.7806; 0.7433 0.2459 0.0291; 0.7390 0.2370 0.5313", "Zr": "0.0021 0.2454 0.2752; 0.9981 0.4964 0.0274; 0.0092 0.7439 0.7776; 0.2578 0.0002 0.2726; 0.2522 0.0032 0.7759; 0.2447 0.2426 0.0276; 0.2587 0.4997 0.7764; 0.2471 0.7419 0.0303; 0.4980 0.0028 0.0240; 0.4940 0.0029 0.5230; 0.7583 0.0035 0.2740; 0.7460 0.7533 0.5222", "Nb": "0.2647 0.5048 0.2866; 0.5040 0.7485 0.7799; 0.7603 0.5078 0.2780; 0.7636 0.4969 0.7705", "O": "0.1458 0.1155 0.1523; 0.1009 0.1276 0.4031; 0.1426 0.1151 0.6460; 0.1145 0.1247 0.8930; 0.0833 0.3492 0.1244; 0.1691 0.3744 0.3804; 0.0892 0.3613 0.6293; 0.1630 0.3656 0.8829; 0.1614 0.5990 0.1516; 0.1036 0.6228 0.3984; 0.1519 0.6165 0.6482; 0.1033 0.6194 0.9045; 0.1053 0.8481 0.1382; 0.1556 0.8714 0.3868; 0.0836 0.8617 0.6309; 0.1592 0.8630 0.8832; 0.3894 0.1259 0.1414; 0.3497 0.1298 0.4029; 0.3938 0.1355 0.6482; 0.3589 0.1222 0.8978; 0.3325 0.3947 0.1339; 0.4059 0.4062 0.3704; 0.3408 0.3836 0.6352; 0.4150 0.3810 0.8850; 0.4048 0.6329 0.1501; 0.3457 0.6426 0.3928; 0.3995 0.6478 0.6579; 0.3535 0.6243 0.9015; 0.3476 0.8840 0.1305; 0.4095 0.8881 0.3795; 0.3319 0.8974 0.6248; 0.4069 0.8723 0.8775; 0.6455 0.1065 0.1412; 0.6102 0.1275 0.4082; 0.6422 0.1024 0.6492; 0.6080 0.1329 0.8990; 0.5884 0.3522 0.1089; 0.6751 0.3800 0.3836; 0.6002 0.3473 0.6365; 0.6731 0.3808 0.8779; 0.6530 0.5967 0.1509; 0.6123 0.6332 0.3930; 0.6634 0.6112 0.6563; 0.5928 0.6285 0.8946; 0.5926 0.8595 0.1317; 0.6549 0.8761 0.3869; 0.5748 0.8405 0.6264; 0.6442 0.8773 0.8711; 0.8845 0.1442 0.1521; 0.8556 0.1278 0.4026; 0.8934 0.1429 0.6480; 0.8568 0.1334 0.8974; 0.8318 0.3944 0.1384; 0.9197 0.3921 0.3796; 0.8406 0.3966 0.6319; 0.9146 0.3807 0.8828; 0.9076 0.6256 0.1546; 0.8513 0.6253 0.3973; 0.9045 0.6410 0.6402; 0.8536 0.6130 0.8871; 0.8542 0.8837 0.1486; 0.9071 0.8775 0.3917; 0.8282 0.9037 0.6224; 0.8968 0.8740 0.8727"}}, "notes_on_the_results": {"doubts": ["In LDA the band with the layers changing roles settled on another way than in r²SCAN+rVV10, so its top (35.7 meV per formula unit) isn't counted as this route's barrier.", "On the free path HSE06 has only a point at the r²SCAN+rVV10 top, and is much lower there. Its own top may lie elsewhere on that path and be higher."]}, "run_times": ["tighter r²SCAN+rVV10 relaxations of the phases in our DFT code, 13 runs (96 atoms): 50 to 202 s each on 8 vCPUs (AMD EPYC, Intel Xeon).", "one route's r²SCAN+rVV10 relaxations and elastic bands in our DFT code, with starts and steps from PET-MAD, 5 runs (96 atoms): 681 to 1,413 s each on 8 vCPUs (AMD EPYC, Intel Xeon).", "a search for paths with PET-MAD, and its r²SCAN+rVV10 saddles in our DFT code, 2 runs (96 atoms): 982 to 1,321 s each on 16 vCPUs (AMD EPYC).", "r²SCAN+rVV10 single points in our DFT code, with a search for lower electronic states and Bader charges (96 atoms): 1,017 s on 16 vCPUs (AMD EPYC).", "the phases, bands and saddle relaxed again in r²SCAN, in our DFT code, with steps from PET-MAD (96 atoms): 2,519 s on 8 vCPUs (AMD EPYC).", "tighter r²SCAN relaxations of the phases in our DFT code (96 atoms): 336 s on 8 vCPUs (AMD EPYC).", "r²SCAN single points in our DFT code, with a search for lower electronic states (96 atoms): 371 s on 16 vCPUs (AMD EPYC).", "the phases, bands and saddle relaxed again in PBEsol, in our DFT code, with steps from PET-MAD (96 atoms): 1,611 s on 8 vCPUs (AMD EPYC).", "tighter PBEsol relaxations of the phases in our DFT code (96 atoms): 188 s on 8 vCPUs (AMD EPYC).", "PBEsol single points in our DFT code, with a search for lower electronic states (96 atoms): 93 s on 16 vCPUs (AMD EPYC).", "the phases, bands and saddle relaxed again in LDA, in our DFT code, with steps from PET-MAD (96 atoms): 3,186 s on 8 vCPUs (AMD EPYC).", "tighter LDA relaxations of the phases in our DFT code (96 atoms): 375 s on 8 vCPUs (Intel Xeon).", "LDA single points in our DFT code, with a search for lower electronic states (96 atoms): 103 s on 16 vCPUs (Intel Xeon).", "HSE06 single points in our DFT code, with a search for lower electronic states (96 atoms): 80 s on one H200.", "r²SCAN+rVV10 single points in our DFT code, with a search for lower electronic states and Berry phases (96 atoms): 1,130 s on 16 vCPUs (AMD EPYC).", "r²SCAN single points in our DFT code, with a search for lower electronic states and Berry phases (96 atoms): 1,204 s on 16 vCPUs (AMD EPYC).", "PBEsol single points in our DFT code, with a search for lower electronic states and Berry phases (96 atoms): 365 s on 16 vCPUs (AMD EPYC).", "LDA single points in our DFT code, with a search for lower electronic states and Berry phases (96 atoms): 401 s on 16 vCPUs (AMD EPYC).", "r²SCAN+rVV10 single points in our DFT code, with a search for lower electronic states, 3 runs (96 atoms): 78 to 163 s each on 16 vCPUs (AMD EPYC).", "HSE06 single points in our DFT code, with a search for lower electronic states (96 atoms): 121 s on one H100."]}